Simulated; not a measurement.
{"material": "amorphous SiO₂/largely crystalline HfO₂ with an oxide layer of 75% Be and 25% Y", "family": "dipole layers between amorphous silica and largely crystalline hafnia", "design": {"dopant": "Be", "codopant": "Y", "share": 25}, "added_cations_1e14_per_cm2": {"Be": 5.44, "Y": 1.81}, "method": "Learned potentials made this structure. NEP89 quenched the two films, and PET-MAD relaxed them, and then, with every mass set to 25 u, melted the middle of the stack at 5000 K, held it at 3200 K for 4.5 ps, cooled it to 1400 K in 9 ps and then to 100 K, and relaxed it. r²SCAN at 500 eV (PAW, Γ point, dipole correction) then relaxed it for up to 12 steps, towards 0.12 eV/Å. Atoms tagged 0 stayed where the potentials put them, and those tagged 2 moved as one body. The undoped stacks' and crystalline oxides' values were calculated beforehand in the DFT code, with the same PAW files. A threshold shift is the vacuum step of a blank, which is the same stack with a layer of HfO₂, less this stack's.", "check_against_measurements": "This method missed its check: for six elements, differences between mean shifts were 0.32 V off, where 0.25 was allowed and predicting no change gives 0.44. That supports a large change's direction, and not its size. The other quantities are unchecked. No measured shift was compared for Be. Measured with Y alone, in other stacks: −0.14 V for 0.1 nm of its oxide, and −0.22 V for 0.7 nm (Zheng et al., IEEE Transactions on Electron Devices, 2022).", "limits": "There is no silicon channel, gate metal or fixed charge, and the layer was put at the interface by hand. The potentials have no explicit long-range electrostatics. PET-MAD's energies favour large dipoles more than r²SCAN's do, so it probably exaggerates differences between layers. The slab's free faces can set its gap. The melt's height is fixed by an assumed volume for each oxide, which the added thickness mostly repeats.", "note": "This is one small glass. Its step scatters from glass to glass by 0.6 to 1.2 V, depending on the layer, so only the mean of many is a prediction. A state's shares are as the DFT code divides it among the atoms, and another division would give other shares.", "zero_of_the_shifts": "The blank only adds HfO₂ to HfO₂, which should shift nothing, yet its vacuum step lies 0.26 ± 0.05 V from that of the stack with no layer, for an unknown cause. So the zero of these shifts is unsure by about that much, and those from the blank were mostly more negative than the measured ones. This layer's mean shift is negative from the blank and positive from the stack with no layer, so the calculation doesn't show which way it moves a threshold.", "threshold_shift_of_all_cells_V": {"mean": -0.084, "standard_error": 0.073, "cells": 128, "mean_from_the_stack_with_no_layer": 0.18}, "r2SCAN": {"vacuum_step_hafnia_less_silica_eV": -0.919, "slab_gap_eV": 4.319, "highest_filled_state_shares": {"O": 0.95, "Si": 0.0, "Hf": 0.05, "Be": 0.0, "Y": 0.0}, "lowest_empty_state_shares": {"O": 0.42, "Si": 0.0, "Hf": 0.55, "Be": 0.01, "Y": 0.02}, "threshold_shift_V": -0.057, "largest_force_left_eV_per_angstrom": 0.098, "dopants": {"Be": {"effective_coordination_number": 3.39, "oxygen_bond_angstrom": 1.594, "share_of_its_oxygens_on_Si": 0.39, "share_of_its_oxygens_on_Hf": 0.72}, "Y": {"effective_coordination_number": 5.18, "oxygen_bond_angstrom": 2.262, "share_of_its_oxygens_on_Si": 0.36, "share_of_its_oxygens_on_Hf": 0.64}}, "Si_O_Si_bridges": 43, "oxygens_on_one_Si": 10, "O_O_bonds": 0}, "structure_from_the_learned_potentials": {"cell_angstrom": [10.5, 10.5, 28.0], "elements": "O O O O O O Si O Si Si Si O O O O O Si Si Si O O O O O O Si Si Si O O O Si O O O O Si O O O O Si O O O O Si Si O O Si Si O O Si O O O O O Si Si Si Si O O O Si O O O Si O O Hf O O Hf O Hf O O O Hf O Hf O O O O Hf O Hf Hf Hf Hf O O O O O O Hf O O O Hf O Hf O O O O Hf O O Hf Hf O O O Hf O O Hf O Hf O O O Hf Hf O O O Hf Hf O O O O Hf O O O O Be O O O Y Be O Be O O O Be Y Be Be", "tags": "10111001101101000101001001100010000101111001000010001111001111100101010121112212222122111221211121121122211112112222121221122112211122122111222111111111111111111", "positions_angstrom": [[8.112, 2.459, 10.162], [5.072, 6.774, 6.59], [5.575, 6.022, 10.134], [7.817, 4.404, 11.762], [3.234, 9.468, 11.239], [7.881, 7.636, 6.253], [1.552, 8.604, 6.596], [6.866, 8.218, 11.018], [4.064, 5.476, 9.929], [4.148, 9.952, 6.428], [8.361, 0.694, 13.512], [3.269, 6.545, 10.868], [2.979, 3.093, 6.497], [3.741, 2.716, 12.81], [3.766, 5.393, 8.32], [9.77, 1.144, 8.685], [4.413, 2.364, 6.729], [7.162, 9.798, 11.195], [8.202, 1.289, 9.089], [3.733, 4.01, 10.496], [1.189, 4.68, 8.079], [5.832, 3.13, 6.421], [1.331, 0.296, 12.603], [2.469, 7.542, 7.46], [9.342, 5.638, 5.532], [1.739, 6.708, 11.366], [4.434, 9.643, 12.338], [9.357, 4.074, 5.979], [6.7, 7.83, 8.445], [0.802, 9.751, 7.459], [0.971, 6.715, 9.956], [0.252, 5.694, 8.94], [4.373, 0.968, 5.881], [9.897, 6.681, 7.94], [2.63, 5.498, 5.997], [8.084, 6.256, 9.88], [3.447, 0.871, 8.882], [7.803, 2.069, 12.853], [0.794, 9.918, 10.11], [5.81, 2.74, 11.252], [9.374, 6.28, 12.204], [7.42, 2.819, 6.701], [1.883, 1.278, 8.699], [5.733, 10.384, 11.717], [0.444, 3.66, 5.891], [4.423, 2.023, 8.317], [1.805, 4.212, 6.622], [0.62, 0.262, 8.698], [8.34, 10.118, 12.262], [3.784, 10.035, 8.021], [9.432, 7.019, 6.4], [6.34, 7.835, 6.867], [4.849, 8.271, 13.083], [9.973, 4.72, 10.004], [6.749, 7.097, 9.862], [2.177, 4.429, 14.774], [8.34, 2.939, 5.293], [7.462, 1.465, 7.634], [1.518, 5.656, 12.573], [3.685, 1.304, 10.482], [4.203, 2.652, 11.263], [8.863, 5.4, 10.982], [0.965, 4.509, 13.655], [3.541, 6.37, 7.045], [8.438, 3.956, 7.377], [7.569, 10.45, 9.764], [2.795, 9.296, 5.723], [7.365, 2.873, 11.535], [5.598, 9.187, 6.303], [9.828, 0.987, 14.167], [0.24, 7.899, 5.856], [1.624, 9.675, 11.477], [7.694, 2.898, 20.689], [9.2, 10.088, 16.776], [2.176, 3.127, 18.632], [1.087, 8.19, 19.021], [7.694, 9.899, 20.69], [3.856, 1.145, 21.186], [4.68, 4.616, 15.216], [1.19, 6.394, 22.282], [7.738, 1.147, 22.646], [10.222, 6.396, 20.888], [10.221, 2.895, 20.89], [7.472, 9.313, 16.082], [2.485, 4.644, 22.658], [1.19, 2.894, 22.282], [0.823, 2.025, 17.845], [8.813, 8.21, 19.076], [8.636, 1.025, 19.114], [7.737, 4.646, 22.645], [6.445, 2.893, 22.276], [1.768, 1.492, 14.813], [9.108, 4.645, 21.174], [8.131, 2.773, 18.306], [4.828, 4.545, 17.378], [4.978, 1.118, 17.356], [0.044, 1.144, 22.702], [1.153, 4.779, 18.676], [3.606, 1.052, 18.991], [5.298, 1.143, 22.707], [4.964, 1.548, 15.473], [3.882, 9.882, 16.894], [1.191, 9.893, 22.282], [0.044, 4.645, 22.704], [2.444, 6.398, 20.7], [3.317, 5.842, 16.963], [10.264, 8.476, 17.539], [8.759, 4.635, 18.922], [3.527, 2.719, 14.773], [10.22, 9.894, 20.891], [0.6, 3.118, 13.004], [3.497, 2.88, 17.042], [4.968, 9.894, 20.894], [6.444, 6.393, 22.275], [2.485, 1.147, 22.659], [5.297, 8.143, 22.707], [2.152, 6.47, 18.497], [9.108, 1.144, 21.174], [6.168, 2.82, 17.852], [2.443, 2.899, 20.699], [7.695, 6.398, 20.689], [7.873, 6.382, 18.603], [0.909, 7.087, 16.709], [2.485, 8.146, 22.656], [3.857, 8.144, 21.185], [6.653, 10.294, 17.778], [2.591, 9.697, 18.581], [5.298, 4.644, 22.707], [7.737, 8.146, 22.644], [9.001, 2.392, 16.638], [0.013, 1.098, 16.302], [3.893, 8.866, 15.084], [0.043, 8.143, 22.704], [4.969, 2.894, 20.894], [7.713, 6.014, 14.415], [6.445, 9.893, 22.276], [9.108, 8.144, 21.174], [8.33, 7.328, 16.856], [3.776, 4.585, 19.104], [5.865, 8.142, 15.524], [4.969, 6.393, 20.893], [3.856, 4.644, 21.186], [2.443, 9.9, 20.7], [1.923, 9.278, 14.785], [7.379, 0.108, 14.65], [3.796, 10.43, 13.644], [8.97, 5.697, 13.56], [1.096, 10.031, 17.274], [10.251, 5.322, 14.388], [1.304, 8.143, 12.082], [0.784, 7.484, 14.441], [7.684, 10.289, 19.073], [6.195, 5.848, 17.883], [8.493, 6.953, 15.348], [3.62, 8.048, 19.034], [9.277, 8.176, 14.856], [3.318, 6.96, 14.7], [0.647, 1.643, 13.447], [5.614, 6.443, 14.111], [3.183, 5.568, 15.417], [2.174, 0.11, 13.995]]}, "structure_after_r2SCAN": {"cell_angstrom": [10.5, 10.5, 28.0], "elements": "O O O O O O Si O Si Si Si O O O O O Si Si Si O O O O O O Si Si Si O O O Si O O O O Si O O O O Si O O O O Si Si O O Si Si O O Si O O O O O Si Si Si Si O O O Si O O O Si O O Hf O O Hf O Hf O O O Hf O Hf O O O O Hf O Hf Hf Hf Hf O O O O O O Hf O O O Hf O Hf O O O O Hf O O Hf Hf O O O Hf O O Hf O Hf O O O Hf Hf O O O Hf Hf O O O O Hf O O O O Be O O O Y Be O Be O O O Be Y Be Be", "tags": "10111001101101000101001001100010000101111001000010001111001111100101010121112212222122111221211121121122211112112222121221122112211122122111222111111111111111111", "positions_angstrom": [[8.075, 2.443, 10.174], [5.072, 6.774, 6.59], [5.531, 6.015, 10.148], [7.96, 4.316, 11.859], [3.188, 9.413, 11.141], [7.881, 7.636, 6.253], [1.552, 8.604, 6.596], [6.969, 8.122, 10.968], [4.041, 5.441, 9.924], [4.148, 9.952, 6.428], [8.262, 0.557, 13.493], [3.24, 6.48, 10.875], [2.979, 3.093, 6.497], [3.674, 2.643, 12.752], [3.766, 5.393, 8.32], [9.77, 1.144, 8.685], [4.413, 2.364, 6.729], [7.164, 9.714, 11.136], [8.202, 1.289, 9.089], [3.704, 3.965, 10.449], [1.189, 4.68, 8.079], [5.832, 3.13, 6.421], [1.263, 0.202, 12.537], [2.469, 7.542, 7.46], [9.342, 5.638, 5.532], [1.704, 6.644, 11.329], [4.388, 9.548, 12.25], [9.357, 4.074, 5.979], [6.7, 7.83, 8.445], [0.802, 9.751, 7.459], [0.978, 6.736, 9.904], [0.252, 5.694, 8.94], [4.373, 0.968, 5.881], [9.897, 6.681, 7.94], [2.63, 5.498, 5.997], [7.973, 6.021, 9.778], [3.447, 0.871, 8.882], [7.684, 1.938, 12.856], [0.752, 9.862, 10.067], [5.8, 2.839, 11.286], [9.31, 6.354, 12.076], [7.42, 2.819, 6.701], [1.883, 1.278, 8.699], [5.708, 10.259, 11.629], [0.444, 3.66, 5.891], [4.423, 2.023, 8.317], [1.805, 4.212, 6.622], [0.62, 0.262, 8.698], [8.321, 10.021, 12.225], [3.784, 10.035, 8.021], [9.432, 7.019, 6.4], [6.34, 7.835, 6.867], [4.774, 8.158, 12.975], [10.006, 4.699, 9.997], [6.746, 7.017, 9.824], [2.06, 4.326, 14.653], [8.34, 2.939, 5.293], [7.462, 1.465, 7.634], [1.429, 5.524, 12.455], [3.736, 1.265, 10.467], [4.198, 2.63, 11.236], [8.856, 5.354, 10.935], [0.86, 4.352, 13.517], [3.541, 6.37, 7.045], [8.438, 3.956, 7.377], [7.579, 10.429, 9.736], [2.795, 9.296, 5.723], [7.361, 2.834, 11.572], [5.598, 9.187, 6.303], [9.73, 0.871, 14.119], [0.24, 7.899, 5.856], [1.579, 9.586, 11.425], [7.471, 2.756, 20.57], [8.966, 9.979, 16.755], [1.992, 2.964, 18.523], [0.881, 8.048, 18.845], [7.47, 9.757, 20.571], [3.632, 1.002, 21.067], [4.573, 4.501, 15.138], [0.967, 6.251, 22.162], [7.514, 1.004, 22.528], [9.999, 6.253, 20.769], [9.998, 2.753, 20.771], [7.21, 9.234, 16.137], [2.262, 4.502, 22.539], [0.967, 2.751, 22.163], [0.683, 1.786, 17.779], [8.652, 8.045, 18.945], [8.427, 0.906, 19.006], [7.514, 4.504, 22.526], [6.222, 2.751, 22.157], [1.679, 1.36, 14.728], [8.884, 4.502, 21.055], [7.932, 2.656, 18.212], [4.674, 4.41, 17.304], [4.738, 1.024, 17.283], [-0.179, 1.002, 22.583], [0.969, 4.606, 18.559], [3.372, 0.926, 18.888], [5.075, 1.001, 22.588], [4.828, 1.4, 15.387], [3.695, 9.77, 16.792], [0.968, 9.751, 22.163], [-0.18, 4.503, 22.585], [2.221, 6.255, 20.581], [3.163, 5.673, 16.855], [10.074, 8.293, 17.309], [8.559, 4.515, 18.8], [3.408, 2.596, 14.703], [9.997, 9.751, 20.772], [0.54, 2.952, 12.87], [3.331, 2.735, 16.926], [4.745, 9.752, 20.776], [6.221, 6.251, 22.156], [2.262, 1.005, 22.54], [5.074, 8.001, 22.588], [1.952, 6.309, 18.357], [8.884, 1.002, 21.055], [5.979, 2.69, 17.748], [2.219, 2.756, 20.58], [7.472, 6.256, 20.57], [7.688, 6.261, 18.493], [0.803, 6.846, 16.624], [2.262, 8.004, 22.537], [3.634, 8.001, 21.066], [6.403, 10.197, 17.762], [2.356, 9.544, 18.451], [5.074, 4.502, 22.588], [7.514, 8.003, 22.525], [8.83, 2.268, 16.564], [-0.185, 0.932, 16.23], [3.78, 8.774, 14.983], [-0.18, 8.001, 22.585], [4.745, 2.752, 20.776], [7.656, 6.094, 14.251], [6.221, 9.75, 22.157], [8.885, 8.002, 21.055], [8.052, 7.268, 16.72], [3.598, 4.423, 18.996], [5.691, 8.043, 15.471], [4.746, 6.251, 20.774], [3.632, 4.501, 21.067], [2.219, 9.758, 20.581], [1.845, 9.136, 14.645], [7.271, -0.078, 14.594], [3.731, 10.331, 13.546], [8.867, 5.648, 13.387], [0.907, 9.822, 17.049], [10.112, 5.139, 14.196], [1.285, 8.062, 12.053], [0.846, 7.241, 14.386], [7.462, 10.196, 19.004], [6.002, 5.745, 17.793], [8.448, 6.944, 15.24], [3.411, 7.923, 18.902], [9.47, 8.037, 14.971], [3.243, 6.832, 14.614], [0.572, 1.503, 13.388], [5.526, 6.356, 14.057], [3.119, 5.418, 15.309], [2.09, -0.008, 13.911]]}, "run_times": ["melt and quench of 2 cells with the learned potential PET-MAD, 64 runs (161 atoms): 2,073 to 7,025 s each on 4 vCPUs (AMD EPYC, Intel Xeon).", "r²SCAN relaxation, 128 runs (161 atoms): 112 to 794 s each on 16 vCPUs (AMD EPYC, Intel Xeon).", "HSE06 single point, 4 runs (161 atoms): 350 to 705 s each on 16 vCPUs (AMD EPYC, Intel Xeon)."]}